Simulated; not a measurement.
{"formula": "Cd2Ru2O7", "space_group": "Fd-3m", "property": "relaxed structure and formation energy", "method": {"name": "r²SCAN", "program": "dft", "known_error": "On oxides and halides in our tests, it missed measured formation enthalpies by 0.07 eV per atom and volumes by 1% on average. Its competing phases and elements may have used any of our builds. Put on one zero, their energies agreed within 0.13 meV per atom in nine of ten, but about one magnetic run in fifty ended in another state."}, "notes": ["A learned potential took the relaxation's first steps, and DFT finished it. No distortion of lower symmetry was looked for, except any that an order of spins or orbitals brings, so the crystal may be unstable against one.", "The hull is built from a list of measured and predicted phases of these elements, in the same method. Most of those were relaxed by a learned potential and then loosely by DFT, which in a few left the potential's cell as it was.", "In our tests the cohesive energies of 22 transition metals missed by 0.4 eV per atom on average, and a compound carries its elements' errors in proportion.", "A label such as O1 counts that element's sites, in the structure's order.", "The formation energy is relative to hcp Cd, hcp Ru and O₂ molecules.", "Our list of phases has no other structure of this formula, so none was compared.", "Its gap is called direct or indirect in the zone of the magnetic cell, which is twice as large as the crystal's primitive cell and folds its bands.", "The calculation leaves out spin–orbit coupling, which is strong on Ru, and can change or remove the moments, and with them the order and any gap.", "r²SCAN can choose the wrong magnetic order, or give one to a crystal that really has none."], "caution": "Some of these results are doubtful; see the notes after them.", "structure": {"origin_choice": 2, "cell": {"a": 10.135}, "sites": [["Cd", "16c", 0, 0, 0], ["Ru", "16d", 0.5, 0.5, 0.5], ["O", "8a", 0.125, 0.125, 0.125], ["O", "48f", 0.4301, 0.125, 0.125]], "relaxed_in": "r²SCAN", "before_relaxation": {"source": "a calculated one from the Materials Project", "space_group": "Fd-3m", "origin_choice": 2, "cell": {"a": 10.15}, "sites": [["Cd", "16c", 0, 0, 0], ["Ru", "16d", 0.5, 0.5, 0.5], ["O", "8a", 0.125, 0.125, 0.125], ["O", "48f", 0.4299, 0.125, 0.125]]}}, "values": {"formation_energy_eV_per_atom": -1.212, "energy_above_hull_meV_per_atom": 0, "cohesive_energy_eV_per_atom": 4.36, "band_gap_eV": 0.48, "gap_is_direct": false, "least_direct_gap_eV": 0.5, "density_g_per_cm3": 6.88, "volume_Å3_per_atom": 11.83, "magnetic_order": "antiferromagnetic", "kind_of_order_is_decided_in_this_method": true, "net_moment_μB_per_formula_unit": 0.0, "dimensions_of_bonding": 3, "is_polar": false, "nearest_neighbours_Å": {"Ru–O": 1.93, "Cd–O": 2.19}, "neighbours": {"Cd": "8 O (2 at 2.19 and 6 at 2.56 Å, the nearest two 180° apart)", "Ru": "6 O at 1.93 Å [RuO₆ octahedron]", "O1": "4 Cd at 2.19 Å", "O2": "2 Ru at 1.93 Å (137° apart) and 2 Cd at 2.56 Å"}, "shortest_distances_of_other_pairs_Å": {"Cd–Cd": 3.58, "Cd–Ru": 3.58, "Ru–Ru": 3.58}, "lowest_mixture_of_other_formulas": [{"formula": "Ru2O5", "space_group": "C2/c", "share_of_atoms": 0.636, "formation_energy_eV_per_atom": -1.031, "structure_is_from": "Alexandria"}, {"formula": "CdO", "space_group": "Fm-3m", "share_of_atoms": 0.364, "formation_energy_eV_per_atom": -1.257, "structure_is_from": "the Materials Project"}], "energy_above_that_mixture_meV_per_atom": -99}, "measured": ["The measured Néel temperature is about 85 K, from the specific heat (quoted by Huebsch et al., arXiv:2202.00277, 2022)."], "notes_on_the_results": {"notes": ["Through its 8 O, Cd shares edges with 6 Cd and 6 Ru. Through its 6 O, Ru shares edges with 6 Cd, and corners with 6 Ru (Ru–O–Ru 137°).", "The relaxed crystal is itself among the listed phases, one from the Materials Project, and the Materials Project or the COD lists a sample in its space group.", "In its magnetic order, a distortion shifts atoms by up to 0.06 Å, which is averaged out in the structure that is given. Before that averaging, Ru has 6 O (2 at 1.91, 2 at 1.92 and 2 at 1.95 Å).", "Without a U, the gap in r²SCAN of a compound with moments on an open d shell can be several times too narrow."]}, "run_times": {"relaxation_and_ground_state": ["r²SCAN single point, 7 runs: from 5 s (22 atoms, 5×5×5 k-mesh, light settings) to 4.5 min (44 atoms, 72 k-points, spin-polarised) on 4 vCPUs, summing to 7.2 min.", "r²SCAN single point, 5 runs (spin-polarised): from 8 s (22 atoms, 7×7×7 k-mesh) to 24 s (44 atoms, 64 k-points, light settings) on 16 vCPUs (AMD EPYC), summing to 83 s.", "r²SCAN relaxation, 2 runs (spin-polarised): 46 s (22 atoms, 6×6×6 k-mesh, 5 steps) and 2.2 min (44 atoms, 36 k-points, 6 steps) on 4 vCPUs (Intel Xeon).", "r²SCAN relaxation (44 atoms, 72 k-points, spin-polarised, 6 steps): 7 s on one H100 GPU.", "r²SCAN single point with band energies (44 atoms, 72 k-points, bands at 48 k-points, spin-polarised): 6 s on one H100 GPU.", "r²SCAN single point with band energies (44 atoms, 72 k-points, bands at 19 k-points, spin-polarised): 64 s on 16 vCPUs (AMD EPYC).", "Together these used 80 vCPU-minutes and 13 s of an H100."]}}